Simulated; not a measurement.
{"formula": "Mg3Ni2Ag", "space_group": "P4/mmm", "property": "relaxed structure and formation energy", "method": {"name": "r²SCAN", "program": "dft", "known_error": "On magnetic metals in our tests, it missed measured formation enthalpies by 0.08 eV per atom and volumes by 2% on average. Its competing phases and elements may have used any of our builds. Put on one zero, their energies agreed within 0.13 meV per atom in nine of ten, but about one magnetic run in fifty ended in another state."}, "notes": ["A learned potential took the relaxation's first steps, and DFT finished it. No distortion of lower symmetry was looked for, except any that an order of spins or orbitals brings, so the crystal may be unstable against one.", "The hull is built from a list of measured and predicted phases of these elements, in the same method. Most of those were relaxed by a learned potential and then loosely by DFT, which in a few left the potential's cell as it was.", "In our tests the cohesive energies of 22 transition metals missed by 0.4 eV per atom on average, and a compound carries its elements' errors in proportion.", "The states at the Fermi level are averaged over about 0.1 eV.", "A label such as Mg1 counts that element's sites, in the structure's order.", "The formation energy is relative to hcp Mg, ferromagnetic fcc Ni and fcc Ag.", "Our list of phases has no other structure of this formula, so none was compared."], "caution": "Some of these results are doubtful; see the notes after them.", "values": {"formation_energy_eV_per_atom": -0.119, "energy_above_hull_meV_per_atom": 48, "cohesive_energy_eV_per_atom": 3.0, "band_gap_eV": 0.0, "states_at_fermi_level_per_eV_per_atom": 0.32, "unenhanced_sommerfeld_coefficient_mJ_per_K2_per_mol_of_atoms": 0.77, "density_g_per_cm3": 5.43, "volume_Å3_per_atom": 15.2, "magnetic_order": "antiferromagnetic", "kind_of_order_is_decided_in_this_method": false, "net_moment_μB_per_formula_unit": 0.0, "dimensions_of_bonding": 3, "is_polar": false, "nearest_neighbours_Å": {"Mg–Ni": 2.62, "Mg–Ag": 2.89}, "neighbours": {"Mg1": "8 Ni at 2.62 Å and 6 Mg (4 at 3.02 and 2 at 3.06 Å)", "Mg2": "4 Ni at 2.63 Å, 4 Ag at 2.89 Å and 5 Mg (4 at 3.02 and 1 at 3.06 Å)", "Ni": "8 Mg (4 at 2.62 and 4 at 2.63 Å) and 5 Ni (4 at 3.02 and 1 at 3.03 Å)", "Ag": "8 Mg at 2.89 Å and 4 Ag at 3.02 Å [cuboctahedron]"}, "shortest_distances_of_other_pairs_Å": {"Ni–Ag": 3.5}, "lowest_mixture_of_other_formulas": [{"formula": "MgAg", "space_group": "Pm-3m", "share_of_atoms": 0.333, "formation_energy_eV_per_atom": -0.211, "structure_is_from": "the Materials Project"}, {"formula": "Mg2Ni", "space_group": "P6_222", "share_of_atoms": 0.333, "formation_energy_eV_per_atom": -0.123, "structure_is_from": "the Materials Project"}, {"formula": "MgNi2", "space_group": "P6_3/mmc", "share_of_atoms": 0.333, "formation_energy_eV_per_atom": -0.167, "structure_is_from": "the Materials Project"}], "energy_above_that_mixture_meV_per_atom": 48}, "structure": {"cell": {"a": 3.016, "c": 10.026}, "sites": [["Mg", "1a", 0, 0, 0], ["Mg", "2g", 0, 0, 0.3051], ["Ni", "2h", 0.5, 0.5, 0.1511], ["Ag", "1d", 0.5, 0.5, 0.5]], "relaxed_in": "r²SCAN", "before_relaxation": {"source": "a calculated one from the Alexandria database", "space_group": "P4/mmm", "cell": {"a": 3.068, "c": 9.97}, "sites": [["Mg", "1a", 0, 0, 0], ["Mg", "2g", 0, 0, 0.3042], ["Ni", "2h", 0.5, 0.5, 0.1511], ["Ag", "1d", 0.5, 0.5, 0.5]]}}, "notes_on_the_results": {"notes": ["The magnetic order is undecided, since the lowest states are too close to rank with confidence. DFT often gives a metal weak moments that the real one lacks, so this one's may not be real."]}, "run_times": {"relaxation_and_ground_state": ["The learned potential PET-OMat, first guess at the structure, which DFT may not use (6 atoms): 10 s on 4 vCPUs (AMD EPYC).", "r²SCAN single point, 18 runs: from 8 s (6 atoms, 384 k-points, light settings) to 73 s (12 atoms, 192 k-points, spin-polarised, light settings) on 4 vCPUs (AMD EPYC), summing to 8.7 min.", "r²SCAN relaxation, 3 runs (6 atoms, spin-polarised, 5 steps): from 12 s (392 k-points) to 18 s (972 k-points) on 16 vCPUs (AMD EPYC), summing to 44 s.", "r²SCAN single point with band energies (6 atoms, 972 k-points, bands at 241 k-points, spin-polarised): 21 s on 16 vCPUs (AMD EPYC).", "Together these used 53 vCPU-minutes."]}}